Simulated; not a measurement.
{"formula": "ScWC2", "space_group": "P6_3/mmc", "property": "relaxed structure and formation energy", "method": {"name": "r²SCAN", "program": "our DFT code", "known_error": "On alloys and other crystals with few anions or none in our tests, it missed measured formation enthalpies by 0.05 eV per atom and volumes by 1.5% on average. Its competing phases and elements may have used any of our builds. Put on one zero, their energies agreed within 0.13 meV per atom in nine of ten, but about one magnetic run in fifty ended in another state."}, "notes": ["A learned potential took the relaxation's first steps, and DFT finished it. No distortion of lower symmetry was looked for, except any that an order of spins or orbitals brings, so the crystal may be unstable against one.", "The values with spin–orbit coupling rest on a further run, with no atom moved. All the others leave it out. In our tests on six compounds, our DFT code and VASP differed by 0.01 eV per atom on average in the coupling's effect on the formation energy.", "The hull is built from a list of measured and predicted phases of these elements, in the same method. Most of those were relaxed by a learned potential and then loosely by DFT, which in a few left the potential's cell as it was.", "In our tests the cohesive energies of 22 transition metals missed by 0.4 eV per atom on average, and a compound carries its elements' errors in proportion.", "The states at the Fermi level are averaged over about 0.1 eV.", "The formation energy is relative to hcp Sc (ferromagnetic in r²SCAN, unlike the real metal; the moments lower that metal by about 40 meV per Sc atom), bcc W and graphite."], "values": {"formation_energy_eV_per_atom": -0.457, "energy_above_hull_meV_per_atom": 19, "cohesive_energy_eV_per_atom": 7.26, "band_gap_eV": 0.0, "states_at_fermi_level_per_eV_per_atom": 0.74, "unenhanced_sommerfeld_coefficient_mJ_per_K2_per_mol_of_atoms": 1.74, "density_g_per_cm3": 9.48, "volume_Å3_per_atom": 11.07, "magnetic_order": "none", "formation_energy_with_spin_orbit_eV_per_atom": -0.442, "band_gap_with_spin_orbit_eV": 0.0, "states_at_fermi_level_with_spin_orbit_per_eV_per_atom": 0.72, "dimensions_of_bonding": 3, "is_polar": false, "nearest_neighbours_Å": {"W–C": 2.18, "Sc–C": 2.28}, "neighbours": {"Sc": "6 C at 2.28 Å, 6 Sc at 3.11 Å and 6 W at 3.20 Å [ScC₆ octahedron, angles 86 to 94°]", "W": "6 C at 2.18 Å, 6 W at 3.11 Å and 6 Sc at 3.20 Å [distorted WC₆ trigonal prism]", "C": "3 W at 2.18 Å and 3 Sc at 2.28 Å"}, "lowest_mixture_of_other_formulas": [{"formula": "Sc5W2C7", "space_group": "Cmmm", "share_of_atoms": 0.7, "formation_energy_eV_per_atom": -0.579, "structure_is_from": "OQMD"}, {"formula": "WC", "space_group": "P-6m2", "share_of_atoms": 0.3, "formation_energy_eV_per_atom": -0.177, "structure_is_from": "the Materials Project"}], "energy_above_that_mixture_meV_per_atom": 2}, "structure": {"cell": {"a": 3.106, "c": 10.598}, "sites": [["Sc", "2a", 0, 0, 0], ["W", "2c", "1/3", "2/3", 0.25], ["C", "4f", "1/3", "2/3", 0.6335]], "relaxed_in": "r²SCAN", "before_relaxation": {"source": "a guess, made by putting other elements into another crystal's structure, and relaxing or resizing it with learned potentials", "space_group": "P6_3/mmc", "cell": {"a": 3.083, "c": 10.752}, "sites": [["Sc", "2a", 0, 0, 0], ["W", "2c", "1/3", "2/3", 0.25], ["C", "4f", "1/3", "2/3", 0.6323]]}}, "notes_on_the_results": {"notes": ["Through its 6 C, Sc shares edges with 6 Sc and 6 W, and corners with 6 W. Through its 6 C, W shares edges with 6 Sc and 6 W, and corners with 6 Sc.", "The crystal lies 19 meV per atom above another structure of this formula, one from our own calculations in space group R-3m. That structure has a formation energy of −0.476 eV per atom and 11.1 Å³ per atom, and is listed with 4 atoms in its primitive cell. On its own mesh of k-points, that structure's gap is zero in r²SCAN.", "The relaxed crystal is itself among the listed phases, one built by analogy with a form of ScCrC₂.", "No lower state came from starting with parallel or opposed spins."]}, "run_times": {"relaxation_and_ground_state": ["The learned potential PET-MAD, first guess at the structure, which DFT may not use (8 atoms): 13 s on 4 vCPUs (AMD EPYC).", "Our DFT code, r²SCAN single point, 8 runs (8 atoms): from 9 s (484 k-points, light settings) to 20 s (484 k-points, spin-polarised, light settings) on 4 vCPUs (Intel Xeon), summing to 1.8 min.", "Our DFT code, r²SCAN single point, 3 runs (16 atoms, spin-polarised, light settings): from 6 s (242 k-points) to 7 s (288 k-points) on 16 vCPUs (AMD EPYC), summing to 20 s.", "Our DFT code, r²SCAN relaxation (8 atoms, 576 k-points, 6 steps): 18 s on 4 vCPUs (Intel Xeon).", "Our DFT code, r²SCAN relaxation (8 atoms, 1,280 k-points, 4 steps): 4 s on 16 vCPUs (AMD EPYC).", "Our DFT code, r²SCAN single point with band energies (8 atoms, 676 k-points, bands at 212 k-points): 20 s on 4 vCPUs (Intel Xeon).", "Our DFT code, r²SCAN single point with density of states (8 atoms, 300 k-points, 2,400-point k-mesh for the density of states): 15 s on 4 vCPUs (Intel Xeon).", "Our DFT code, r²SCAN+SOC single point with density of states (8 atoms, 300 k-points, 2,400-point k-mesh for the density of states): 8 s on 16 vCPUs (AMD EPYC).", "Together these used 20 vCPU-minutes."]}}